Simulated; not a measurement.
{"formula": "CaSiO3", "space_group": "P-1", "property": "electronic permittivity and Born charges", "method": {"name": "HSE06 perturbation theory, with the ions held, on the structure from r²SCAN", "program": "dft", "known_error": "In our tests of HSE06 on 19 crystals without moments, the electronic permittivity was typically 2% from the measured one, and at worst 35% too low."}, "notes": ["The indices and the reflectance, at normal incidence, hold well below the gap and above the vibrations, and the polarisability is by Clausius and Mossotti's relation. A single permittivity is a mean over directions, and the single index and the reflectance follow from the mean electronic permittivity. The principal indices are listed lowest first, and the birefringence is their spread.", "Tensors have x along a and y in the plane of a and b, and a Born tensor is that of the atom at its site's listed position, with a row for each direction of the field. An element's sites are numbered in the structure's order.", "The structure's stability wasn't tested in HSE06.", "The remaining notes are on the crystal's structure and ground state.", "The gap in r²SCAN is typically 20 to 30% too narrow, by our tests."], "values": {"electronic_permittivity": 2.62, "refractive_index": 1.62, "principal_refractive_indices": [1.608, 1.622, 1.623], "birefringence": 0.015, "reflectance_below_the_gap": 0.056, "electronic_polarisability_Å3_per_formula_unit": 5.54, "electronic_permittivity_tensor": [[2.6, 0, 0.02], [0, 2.63, 0], [0.02, 0, 2.62]], "born_charges_e": [{"site": "Ca1", "mean": 2.35, "tensor": [[2.38, 0, 0.02], [0, 2.36, 0], [0.03, 0, 2.33]]}, {"site": "Ca2", "mean": 2.37, "tensor": [[2.29, 0.13, 0.03], [0.11, 2.5, 0.03], [0.02, -0.05, 2.31]]}, {"site": "Ca3", "mean": 2.35, "tensor": [[2.28, -0.13, 0.04], [-0.12, 2.4, -0.02], [0.02, 0.06, 2.35]]}, {"site": "Si1", "mean": 3.14, "tensor": [[2.95, 0.18, 0.04], [0.15, 3.23, -0.03], [-0.05, -0.06, 3.23]]}, {"site": "Si2", "mean": 3.12, "tensor": [[2.93, -0.18, 0.05], [-0.15, 3.22, 0.04], [-0.05, 0.06, 3.21]]}, {"site": "Si3", "mean": 3.1, "tensor": [[3.2, -0.01, 0.02], [0, 3.08, 0], [0.28, 0, 3.01]]}, {"site": "O1", "mean": -1.84, "tensor": [[-2.09, 0.11, -0.32], [0.17, -1.66, 0.16], [-0.25, 0.11, -1.77]]}, {"site": "O2", "mean": -1.85, "tensor": [[-2.07, -0.12, -0.34], [-0.17, -1.67, -0.16], [-0.26, -0.11, -1.79]]}, {"site": "O3", "mean": -1.77, "tensor": [[-1.2, 0.02, -0.02], [0.01, -1.74, 0.16], [0, 0.15, -2.38]]}, {"site": "O4", "mean": -1.82, "tensor": [[-1.23, -0.01, 0.02], [-0.01, -1.8, -0.16], [0.03, -0.15, -2.43]]}, {"site": "O5", "mean": -1.85, "tensor": [[-1.15, 0.01, -0.07], [0, -3.0, 0], [-0.08, 0, -1.39]]}, {"site": "O6", "mean": -1.79, "tensor": [[-1.78, 0, -0.28], [0, -1.52, -0.02], [-0.41, -0.02, -2.07]]}, {"site": "O7", "mean": -1.83, "tensor": [[-2.43, 0.01, 0.04], [0, -1.58, 0.01], [0.08, 0.01, -1.49]]}, {"site": "O8", "mean": -1.84, "tensor": [[-2.05, -0.48, 0.38], [-0.56, -1.91, 0.69], [0.32, 0.56, -1.57]]}, {"site": "O9", "mean": -1.84, "tensor": [[-2.04, 0.48, 0.38], [0.56, -1.91, -0.69], [0.32, -0.54, -1.56]]}]}, "measured": ["Measured: refractive index 1.632 (wollastonite, at 589 nm, single listed value).", "Measured: refractive index 1.61 (β, wollastonite).", "Measured: refractive index 1.63 (wollastonite, triclinic, at 589 nm, mean index).", "Measured: size of the birefringence 0.014 (wollastonite, single crystal, at 589 nm).", "Measured: size of the birefringence 0.014 (wollastonite, triclinic, at 589 nm, natural mineral)."], "structure": {"cell": {"a": 7.075, "b": 7.319, "c": 7.926, "alpha": 103.42, "beta": 95.33, "gamma": 90.06}, "sites": [["Ca", "2i", 0.029, 0.2509, 0.0054], ["Ca", "2i", 0.2601, 0.9235, 0.6994], ["Ca", "2i", 0.2633, 0.4295, 0.7041], ["Si", "2i", 0.2302, 0.5461, 0.3152], ["Si", "2i", 0.2307, 0.112, 0.315], ["Si", "2i", 0.4434, 0.7764, 0.1032], ["O", "2i", 0.0346, 0.5634, 0.1983], ["O", "2i", 0.0357, 0.036, 0.1963], ["O", "2i", 0.2346, 0.1269, 0.5184], ["O", "2i", 0.2358, 0.6326, 0.5199], ["O", "2i", 0.2724, 0.3207, 0.2798], ["O", "2i", 0.2998, 0.7312, 0.9289], ["O", "2i", 0.3299, 0.2265, 0.902], ["O", "2i", 0.4063, 0.6292, 0.2296], ["O", "2i", 0.4074, 0.9877, 0.2276]], "relaxed_in": "r²SCAN", "starting_structure": "a measured one from the Crystallography Open Database"}, "ground_state": {"method": "r²SCAN", "program": "dft", "energy_above_hull_meV_per_atom": 0, "magnetic_order": "none"}, "run_times": {"this_property": ["HSE06 single point (30 atoms, 8 k-points): 40 s on 16 vCPUs (AMD EPYC).", "HSE06 DFPT permittivity and Born charges with their ground state (30 atoms, 8 k-points): 6.5 min on 16 vCPUs (Intel Xeon).", "Together these used 1.9 vCPU-hours."]}}